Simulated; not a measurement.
{"formula": "KInCr2O8", "space_group": "R-3", "property": "effective masses", "method": {"name": "r²SCAN without spin–orbit coupling or phonons, as the bare bands' conductivity masses, averaged over each edge's carriers at 300 K", "program": "The DFT code and BoltzTraP2 26.3.1"}, "notes": ["A carrier's mass is the harmonic mean over directions.", "The distance to the next band is the least at one k-point, among the states within 0.1 eV of the edge.", "Values are capped at 50 mₑ. A heavier mass is only rough, and the interpolation's noise can make it far too light.", "Coordinates of k are in the reciprocal axes of the conventional cell.", "The remaining notes are on the crystal's structure and ground state.", "In a chromate or an alkali metal's vanadate, the gap in r²SCAN can be too wide, as four were by 15 to 23% in our tests."], "caution": "Some of these results are doubtful; see the notes after them.", "values": {"electron_mass_mₑ": 3.0, "electron_masses_by_direction_mₑ": {"in the ab plane": 2.1, "along c": "over 50"}, "electron_density_of_states_mass_mₑ": 8.1, "effective_density_of_conduction_states_at_300_K_per_cm3": 5.7e+20, "conduction_bottom_at": "near k = (0.67, −0.34, 0.05)", "distance_to_the_next_conduction_band_eV": 0.19, "hole_mass_mₑ": 7.4, "hole_masses_by_direction_mₑ": {"in the ab plane": 7.2, "along c": 7.7}, "hole_density_of_states_mass_mₑ": 16, "effective_density_of_valence_states_at_300_K_per_cm3": 1.6e+21, "valence_top_at": "zone-boundary point k = (0, 0, 1.5)", "distance_to_the_next_valence_band_eV": 0.0}, "structure": {"cell": {"a": 5.174, "c": 22.244}, "sites": [["K", "3a", 0, 0, 0], ["In", "3b", 0, 0, 0.5], ["Cr", "6c", 0, 0, 0.2467], ["O", "6c", 0, 0, 0.3185], ["O", "18f", 0.0202, 0.3728, 0.89]], "relaxed_in": "r²SCAN", "starting_structure": "a calculated one from the Alexandria database"}, "ground_state": {"method": "r²SCAN", "program": "dft", "energy_above_hull_meV_per_atom": 0, "magnetic_order": "none"}, "notes_on_the_results": {"notes": ["Electrons, whose edge lies at a point near k = (0.67, −0.34, 0.05): 2.06 mₑ in the ab plane and 65 along c, with a harmonic mean of 3.04. Their density-of-states mass, with all bands and valleys, is 8.06 mₑ. At the edge's own wavevector, the next band lies 0.38 eV higher. Among the states within 0.1 eV of the edge, that vertical distance falls to about 0.19 eV.", "Two bands meet at the valence top, to within 5 meV."], "on_the_method": {"known_error": "We have no test on bands as narrow as its electrons' and holes', whose masses depend strongly on the functional, and whose real carriers often hop as small polarons."}}, "run_times": {"this_property": ["r²SCAN single point with band energies, 3 runs (12 atoms, 49 k-points): from 7 s (bands at 1 k-point) to 15 s (bands at 89 k-points) on 4 vCPUs (Intel Xeon), summing to 33 s.", "r²SCAN single point with band energies, 3 runs (12 atoms, 49 k-points): from 9 s to 16 s (both of those: bands at 320 k-points) on 16 vCPUs, summing to 38 s.", "BoltzTraP2, band interpolation and Boltzmann transport (12 atoms, 10 bands, 390 irreducible k-points): 8 s on 4 vCPUs (AMD EPYC).", "Together these used 13 vCPU-minutes."]}}